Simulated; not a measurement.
{"formula": "EuRhO3", "space_group": "Pnma", "property": "electric field gradients and quadrupole couplings", "method": {"name": "r²SCAN", "program": "dft", "known_error": "In our tests on 74 crystals, none a known magnet or with a U, 83 quadrupole couplings lay typically 10% from the measured ones, but small ones can be far off, and in four salts with nearly degenerate d orbitals Fe's Mössbauer splittings were mostly 1.6 to 3 times too large."}, "notes": ["The gradients are for atoms at rest. Vzz is the tensor's principal value of largest size. A coupling is the size of eQVzz/h, for the isotope's tabulated quadrupole moment Q (Stone, IAEA, INDC(NDS)-0833, 2021). A site's number counts its element's sites in the structure's order.", "Spin–orbit coupling is left out, which can move the gradients at and beside Eu. In our tests it moved some heavy elements' by next to nothing, and Bi's in Bi₂Se₃ by over half.", "The gradients are those of the magnetic state, whose order, uneven filling of the orbitals or slight distortion can give a site a gradient or an asymmetry that the structure's symmetry forbids. Where it makes a site's atoms differ, the largest is given. An NQR line leaves out the hyperfine field of that order, which would split it.", "The remaining notes are on the crystal's structure and ground state.", "r²SCAN puts Eu's filled 4f levels too high, which narrows the gap of a compound of divalent Eu or closes it, and its volume can be 5% too small. It also binds trivalent Eu too weakly, by about 0.6 eV for each Eu atom beyond its usual error, in our test against measurement.", "Beside the open 4f shell of trivalent Ce, Eu or Yb, the gap in r²SCAN usually opens at the 4f levels, and was 4 to 8 times too narrow in our tests on five oxides.", "r²SCAN can choose the wrong magnetic order, or give one to a crystal that really has none."], "caution": "The crystal's structure or ground state is in some doubt; see the notes after the results.", "values": {"sites": {"Eu": {"Vzz_1e21_V_per_m2": null}, "Rh": {"Vzz_1e21_V_per_m2": 2.17, "asymmetry": 0.43}, "O1": {"Vzz_1e21_V_per_m2": 10.4, "asymmetry": 0.36, "Vzz_axis": "along b", "isotope": "17O", "quadrupole_coupling_size_MHz": 6.46, "highest_NQR_line_MHz": 1.89}, "O2": {"Vzz_1e21_V_per_m2": 11.7, "asymmetry": 0.31, "Vzz_axis": "at 18° to its shortest bond (to Rh)", "isotope": "17O", "quadrupole_coupling_size_MHz": 7.24, "highest_NQR_line_MHz": 2.13}}}, "structure": {"cell": {"a": 5.745, "b": 7.695, "c": 5.363}, "sites": [["Eu", "4c", 0.0771, 0.25, 0.4754], ["Rh", "4a", 0, 0, 0], ["O", "4c", 0.4645, 0.25, 0.6126], ["O", "8d", 0.1954, 0.5546, 0.6869]], "relaxed_in": "r²SCAN", "starting_structure": "a measured one from the Crystallography Open Database"}, "ground_state": {"method": "r²SCAN", "program": "dft", "energy_above_hull_meV_per_atom": 0, "magnetic_order": "ferromagnetic", "kind_of_order_is_decided_in_this_method": false}, "notes_on_the_results": {"notes": ["In 10²¹ V/m², Vzz comes out as −7.19 (asymmetry 0.57) at Eu. That isn't given as a value, since the f shell isn't half full, and this calculation can't be relied on for which of its orbitals are filled.", "By Löwdin's projections, O1's p orbital along the axis of Vzz holds 1.48 electrons, and the two across it 1.71 each on average; O2's p orbital along the axis of Vzz holds 1.47 electrons, and the two across it 1.73 each on average. These counts move charge from anions to cations, so they compare only between sites with like neighbours, and to about 0.03 electron. In our tests such counts followed large changes of a gradient, but not always those of about 10%.", "The remaining notes are on the crystal's structure and ground state.", "Learned potentials relaxed some other structures of this formula and put them higher, and DFT didn't calculate them, so one may still be lower.", "Its Eu has a moment of about 6 μB, which marks it as trivalent, or nearly so. The real trivalent ion has no moment in its ground state, since its orbital moment, which is left out here, cancels its spin. r²SCAN also puts its one empty majority-spin 4f level at or just above the Fermi level, which closes any real gap or makes it far too narrow.", "The magnetic order is undecided, since an order that lay near or below parallel spins in rougher runs has no final run on this structure.", "A distortion to a lower symmetry shifts atoms by up to 0.04 Å, which is averaged out in the structure that is given."]}, "run_times": {"this_property": ["r²SCAN single point with electric field gradients, 2 runs (20 atoms, spin-polarised): 4.4 min (392 k-points) and 7.0 min (768 k-points) on 16 vCPUs (AMD EPYC).", "r²SCAN single point (20 atoms, 392 k-points, spin-polarised): 3.4 min on 16 vCPUs (AMD EPYC).", "Together these used 3.9 vCPU-hours."]}}